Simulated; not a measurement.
{"formula": "EuBi2S4", "space_group": "Pnma", "property": "Bader charges", "method": {"name": "r²SCAN, with Bader's analysis of the density", "program": "our DFT code", "known_error": "In our tests on over 100 crystals, our DFT code's and VASP's mean charges of an element differed by 0.01 e in the median, and by about 0.3 e at most, in perchlorates, where our DFT code's match a calculation with all the electrons."}, "notes": ["Sites are numbered by element in the order of the structure's list, and are given only where an element's atoms differ by 0.05 e or more.", "A Bader charge is not an oxidation state: in a salt it's usually smaller, and in an alloy it also counts how the atoms share the space.", "Our own script averages the atoms' charges, and gives any maximum of the density on a bond between two like atoms of a non-metal or metalloid to those atoms.", "The values leave out spin–orbit coupling.", "The remaining notes are on the crystal's structure and ground state.", "r²SCAN can make the volume of a compound of divalent Eu 5% too small.", "r²SCAN puts europium's filled 4f states too high, so the real gap may be much wider than r²SCAN's.", "r²SCAN can choose the wrong magnetic order, or give one to a crystal that really has none."], "caution": "The crystal's structure or ground state is in some doubt; see the notes after the results.", "values": {"mean_charges_e": {"Eu": 1.55, "Bi": 1.36, "S": -1.07}, "charges_of_unlike_sites_e": {"S1": -1.14, "S2": -1.06, "S3": -1.05, "S4": -1.01}, "mean_basin_volumes_Å3": {"Eu": 20.0, "Bi": 22.1, "S": 27.3}}, "structure": {"cell": {"a": 11.653, "b": 4.082, "c": 14.579}, "sites": [["Eu", "4c", 0.2319, 0.25, 0.1533], ["Bi", "4c", 0.3878, 0.25, 0.405], ["Bi", "4c", 0.4356, 0.25, 0.8916], ["S", "4c", 0.1755, 0.25, 0.514], ["S", "4c", 0.2409, 0.25, 0.8005], ["S", "4c", 0.4448, 0.25, 0.59], ["S", "4c", 0.4847, 0.25, 0.2118]], "relaxed_in": "r²SCAN", "starting_structure": "a calculated one from the Materials Project"}, "ground_state": {"method": "r²SCAN", "program": "our DFT code", "energy_above_hull_meV_per_atom": 20, "magnetic_order": "ferromagnetic", "kind_of_order_is_decided_in_this_method": false}, "notes_on_the_results": {"notes": ["The remaining notes are on the crystal's structure and ground state.", "Learned potentials relaxed some other structures of this formula and put them higher, and DFT didn't calculate them, so one may still be lower.", "The magnetic order is undecided, since the lowest states are too close to rank with confidence."]}, "run_times": {"this_property": ["Our DFT code, r²SCAN single point with Bader charges (28 atoms, 144 k-points, spin-polarised): 2.4 min on 16 vCPUs (AMD EPYC)."]}}